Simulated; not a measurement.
{"formula": "KLiZrO3", "space_group": "Cmcm", "property": "spin–orbit splittings at the band edges", "method": {"name": "r²SCAN with spin–orbit coupling", "program": "dft", "known_error": "In our tests on 11 semiconductors with no atom heavier than tellurium, r²SCAN's split-off energies were typically 5% under the measured ones (in Carrier and Wei, arXiv:cond-mat/0403409), while its gaps are usually too narrow, and its spin splittings have had only one test against measurement (Sakano et al., arXiv:1205.3005)."}, "notes": ["The bands, and so the gap, were made self-consistent with spin–orbit coupling, with no atom moved.", "The crystal has an inversion, which with time reversal keeps every level twofold, so no band's spins are split.", "Coordinates of k are in the reciprocal axes of the conventional cell.", "The remaining notes are on the crystal's structure and ground state.", "The gap in r²SCAN is typically 20 to 30% too narrow, by our tests."], "structure": {"cell": {"a": 3.271, "b": 11.852, "c": 8.4}, "sites": [["K", "4c", 0, 0.2732, 0.25], ["Li", "4c", 0, 0.553, 0.25], ["Zr", "4a", 0, 0, 0], ["O", "4c", 0, 0.9684, 0.25], ["O", "8f", 0, 0.3903, 0.5446]], "relaxed_in": "r²SCAN", "starting_structure": "a calculated one from the Alexandria database"}, "values": {"r²SCAN_gap_without_the_coupling_eV": 4.19, "r²SCAN_gap_with_the_coupling_eV": 4.19, "valence_top_at": "near k = (0.17, 0, 0.25)", "conduction_bottom_at": "zone-boundary point k = (0.5, 0.5, 0)", "valence_spin_splitting_meV": 0, "valence_spin_splitting_coefficient_α_eV_Å": 0, "conduction_spin_splitting_meV": 0, "conduction_spin_splitting_coefficient_α_eV_Å": 0}, "ground_state": {"method": "r²SCAN", "program": "dft", "energy_above_hull_meV_per_atom": 18, "magnetic_order": "none"}, "notes_on_the_results": {"notes": ["Without the coupling, neither edge is a threefold level that lies clear of the other bands, so no split-off energy is given."]}, "run_times": {"this_property": ["r²SCAN+SOC single point with band energies (12 atoms, 81 k-points, with a search for the band edges over many further k-points): 13 s on 16 vCPUs (Intel Xeon)."]}}